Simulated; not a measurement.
{"formula": "Fr2LiAmI6", "space_group": "Fm-3m", "property": "effective masses", "method": {"name": "r²SCAN+rVV10 without spin–orbit coupling or phonons, as the bare bands' conductivity masses, averaged over each edge's carriers at 300 K", "program": "The DFT code and BoltzTraP2 26.3.1", "known_error": "We have no test on magnets or on f bands, whose masses depend strongly on the functional."}, "notes": ["The distance to the next band is the least at one k-point, among the states within 0.1 eV of the edge.", "The masses are averaged over magnetic domains.", "A density-of-states mass is that of one band with both spins which would hold as many carriers.", "The moments are held in their order, which a real crystal may have lost at 300 K. Another order, even of nearly the same energy, can halve or double a heavy mass.", "In reality an actinide's 5f bands are much changed by spin–orbit coupling and by correlation, which are left out, so the figures for any edge that is made of them are only a rough guide.", "The remaining notes are on the crystal's structure and ground state.", "Nearly all the compounds of Am and Fr from which the hull is built are copies of like elements' compounds, so a missing competing phase is likelier than usual.", "A partly filled 5f shell has several states in r²SCAN, and a calculation can end in one that is up to 0.1 eV per atom above the lowest, with another gap and another ranking of the magnetic orders. In our tests against measurement, r²SCAN bound trivalent americium too weakly, by about 0.8 eV for each Am atom, and tetravalent by 0.4. So it can make americium divalent where it really isn't.", "The ground state's moments on americium are the spins alone, without the orbital moments that spin–orbit coupling brings. In trivalent americium, the usual kind, the orbital moment cancels the spin, so americium may really have no moment.", "r²SCAN puts the filled 5f levels of americium too high and the empty ones too low, so the real gap may be much wider than r²SCAN's, as it was by 1.5 to 2 eV in our tests of three dioxides.", "The ground state's two gaps alone don't show whether spin–orbit coupling has inverted the bands.", "r²SCAN+rVV10 can choose the wrong magnetic order, or give one to a crystal that really has none."], "caution": "Some of these results are doubtful; see the notes after them.", "values": {"electron_mass_mₑ": 2.5, "electron_density_of_states_mass_mₑ": 1.8, "effective_density_of_conduction_states_at_300_K_per_cm3": 5.8e+19, "conduction_bottom_at": "L", "distance_to_the_next_conduction_band_of_its_spin_eV": 3.25, "distance_to_the_conduction_bottom_of_the_other_spin_eV": 2.89, "hole_mass_mₑ": 1.5, "hole_density_of_states_mass_mₑ": 3.9, "effective_density_of_valence_states_at_300_K_per_cm3": 2e+20, "valence_top_at": "L", "distance_to_the_next_valence_band_of_its_spin_eV": 0.0, "distance_to_the_valence_top_of_the_other_spin_eV": 0.36}, "structure": {"cell": {"a": 11.996}, "sites": [["Fr", "8c", 0.25, 0.25, 0.25], ["Li", "4a", 0, 0, 0], ["Am", "4b", 0.5, 0.5, 0.5], ["I", "24e", 0.2448, 0, 0]], "relaxed_in": "r²SCAN+rVV10", "starting_structure": "a guess, made by putting other elements into another crystal's structure, with its cell estimated from like compounds, by learned potentials and a fit to DFT's volumes"}, "ground_state": {"method": "r²SCAN+rVV10", "program": "dft", "energy_above_hull_meV_per_atom": 0, "magnetic_order": "ferromagnetic", "kind_of_order_is_decided_in_this_method": false}, "notes_on_the_results": {"notes": ["The gap of these bands, 0.13 eV, is well under HSE06's, 1.58, so their edges may be other states than the real ones, or have other shapes.", "The remaining notes are on the crystal's structure and ground state.", "The magnetic order is undecided, since the lowest states are too close to rank with confidence.", "A distortion to a lower symmetry strains the crystal by up to 1.3% and shifts atoms by up to 0.01 Å, which is averaged out in the structure that is given."]}, "run_times": {"this_property": ["r²SCAN+rVV10 single point with band energies, 7 runs (10 atoms, 98 k-points, spin-polarised): from 30 s (bands at 19 k-points) to 3.3 min (bands at 320 k-points) on 16 vCPUs, summing to 10 min.", "BoltzTraP2, band interpolation and Boltzmann transport (10 atoms, 9 bands, 533 irreducible k-points): 9 s on 4 vCPUs (AMD EPYC).", "Together these used 2.8 vCPU-hours."]}}